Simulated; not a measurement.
{"formula": "SrTe", "space_group": "Fm-3m", "property": "the elastic constants, and the bulk, shear and Young's moduli, in HSE06", "method": {"name": "small strains in HSE06, starting from the crystal as relaxed in HSE06", "program": "dft", "run_in": "HSE06", "as_run": ["The DFT code strained the relaxed crystal in HSE06. Its stresses are corrected for a coarse k-mesh by runs of r²SCAN."], "in_general": "The crystal is relaxed in HSE06, with D3 dispersion if its ground state is in HSE06+D3 or has layers, chains or molecules, and strained slightly along each independent direction, in its magnetic order. Each cell's atoms are relaxed on a coarse k-mesh, and r²SCAN's change of stress on a fine one corrects for that, except in magnetic, correlated or nearly gapless insulators. The moduli are Hill's means at 0 K. The DFT code relaxes the crystal and each strained cell's atoms, and gives the stresses. Our own scripts combine them and fit the constants."}, "notes": ["The DFT code strained the relaxed crystal in HSE06. Its stresses are corrected for a coarse k-mesh by runs of r²SCAN."], "structure": {"cell": {"a": 6.699}, "sites": [["Sr", "4a", 0, 0, 0], ["Te", "4b", 0.5, 0.5, 0.5]], "relaxed_in": "HSE06", "starting_structure": "a calculated one from the Materials Project"}, "values": {"bulk_modulus_in_HSE06_in_GPa": 34, "shear_modulus_in_HSE06_in_GPa": 22, "Young's_modulus_in_HSE06_in_GPa": 54}, "notes_on_the_results": {"notes": ["Elastic constants in GPa (atoms relaxed under strains of about 1%): C₁₁ = 79.6, C₁₂ = 11.5, C₄₄ = 15.9.", "A polycrystal, by Hill's mean: bulk modulus 34.2 GPa, shear modulus 21.7 GPa, Young's modulus 53.7 GPa, Poisson's ratio 0.24.", "Held at the hybrid's lattice and not its own, and with its atoms relaxed, r²SCAN gives a bulk modulus of 35.5 GPa and a shear modulus of 22.6 GPa."]}, "run_times": {"this_calculation": ["r²SCAN relaxation in a fixed cell for the elastic constants, 3 runs (2 atoms, 6×6×6 k-mesh, 1 step): 2 to 4 s each on 4 vCPUs, summing to 9 s.", "HSE06 relaxation in a fixed cell for the elastic constants, 2 runs (2 atoms, 4×4×4 k-mesh, 1 step): 5 s each on 16 vCPUs (AMD EPYC).", "r²SCAN single point for the elastic constants, 4 runs (2 atoms): from 1 s (4×4×4 k-mesh) to 3 s (6×6×6 k-mesh) on 4 vCPUs, summing to 8 s.", "Together these used 3.8 vCPU-minutes."]}}